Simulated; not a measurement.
{"formula": "VCr3Al2C2", "space_group": "P3m1", "property": "magnetic moments under pressure", "method": {"name": "r²SCAN, from cells of slightly less and more volume with the shape and atoms relaxed, at 0 K", "program": "dft", "known_error": "In our tests of r²SCAN on three strongly magnetic metals, the net moment's fall with pressure was within 12% of the measured one in two of them, but three times too small in YFe₂, and in 29 crystals whose d ln m/d ln V was 1 or more, another meta-GGA found no magnetic order in half, and typically differed by a factor of two in the rest."}, "notes": ["r²SCAN can give V, Cr or Mn moments that are too large, or that the real metal lacks, and may then make it far too soft. In one test, on ten metals in which a third or more of the atoms were of those elements and had at least 1 μB, three bulk moduli were 24 to 43% below the measured ones, and the rest within 18%.", "The remaining notes are on the crystal's structure and ground state.", "r²SCAN puts the magnetic metals Cr, Fe and Co too low in energy beside many of their compounds, so one that has been made can seem unstable, most of all where that element is among its competing phases.", "r²SCAN can give a metal moments that are too large, or that the real one lacks, and can choose the wrong order."], "caution": "The crystal's structure or ground state is in some doubt; see the notes after the results.", "structure": {"cell": {"a": 2.863, "c": 12.908}, "sites": [["V", "1a", 0, 0, 0], ["Cr", "1a", 0, 0, 0.3313], ["Cr", "1b", "1/3", "2/3", 0.5006], ["Cr", "1b", "1/3", "2/3", 0.8268], ["Al", "1a", 0, 0, 0.6627], ["Al", "1b", "1/3", "2/3", 0.1673], ["C", "1c", "2/3", "1/3", 0.4157], ["C", "1c", "2/3", "1/3", 0.9124]], "relaxed_in": "r²SCAN", "starting_structure": "a calculated one, made by putting other elements into a structure from the Materials Project or the Crystallography Open Database and relaxing it with the learned potential PET-OMat"}, "values": {"log_moment_slope_with_log_volume": 2.75, "hydrostatic_bulk_modulus_GPa": 158}, "ground_state": {"method": "r²SCAN", "program": "dft", "energy_above_hull_meV_per_atom": 48, "magnetic_order": "antiferromagnetic"}, "notes_on_the_results": {"notes": ["With 2% less and more volume (steps of 0.02 in ln V), and the shape and atoms relaxed, in the same magnetic order, the pressure changes by +3.28 and −3.04 GPa, which is a bulk modulus of 158 GPa. Each 1% of volume changes a by 0.34% and c by 0.33%.", "The integral of the spin density's size, which is 0.74 μB per atom, changes by −5.84% when squeezed and by +5.17% when stretched, so d ln m/d ln V is 2.75.", "The remaining notes are on the crystal's structure and ground state.", "In its magnetic order, a distortion strains the crystal by up to 0.3% and shifts atoms by up to 0.04 Å, which is averaged out in the structure that is given."]}, "run_times": {"this_property": ["r²SCAN relaxation in a fixed cell, 7 runs (16 atoms, 480 k-points, spin-polarised): from 57 s (3 steps) to 98 s (5 steps) on 16 vCPUs (AMD EPYC), summing to 8.6 min."]}}